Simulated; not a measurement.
{"formula": "CaNb2O6", "space_group": "C2/m", "property": "lattice thermal conductivity", "of": {"temperature_K": 300}, "method": {"name": "the phonons' Boltzmann equation with three-phonon, four-phonon and isotope scattering, and wave-like tunnelling between branches, on forces from r²SCAN", "program": "The DFT code, phono3py 4.13 and FourPhonon 1.3, with our own scripts for the force constants", "known_error": "In our test of r²SCAN near 300 K on 44 crystals that are bonded in three dimensions, it lay typically 13% above single crystals' measured values and 50% above polycrystals', and one in ten was off by a factor of 2."}, "notes": ["The crystal is taken as perfectly ordered, and any mixing of its elements on one kind of site, as in a solid solution, would usually lower the conductivity, and greatly if their masses differ widely.", "The conductivity is a mean over directions, for the perfect lattice as it is at 0 K, whether or not that survives to this temperature.", "The force constants were fitted to the forces in 158 randomly displaced supercells, with Born charges found by perturbation theory with r²SCAN.", "The strongest bonds set the cubic forces' share, which says little of a loosely held atom.", "The carriers' medians are weighted by the heat that each mode carries, and that of the free path needn't be the product of the other two. These medians follow whichever modes still carry the heat, so more scattering can raise them.", "The carriers' speed along a direction is only its part that way, and the figures that name no direction are of the mean.", "Branches are counted from the lowest at each wavevector.", "The phonons' mesh has 1,050 wavevectors, and a listed mode's share of the heat is that of all its equivalent wavevectors together. The modes nearest Γ also stand for the longer waves that the mesh misses, so their shares, and those of the lowest frequencies, depend on the mesh.", "Tunnelling between branches is in the conductivity, and is left out of the shares of the heat and of the medians.", "The grains' walls are taken to scatter every phonon. The values by axis within one grain have the bulk crystal's tunnelling.", "An element's sites are numbered in the order in which the structure lists them.", "Wavevectors q are in the reciprocal axes of the conventional cell.", "The remaining notes are on the crystal's structure and ground state.", "In a wide-gap oxide of Ti, V, Nb, Ta, Mo or W, the gap in r²SCAN is typically 0 to 15% below the measured edge of absorption, by our tests."], "values": {"conductivity_W_per_m_K": 6.7, "conductivity_by_axis_W_per_m_K": {"a": 6.1, "b": 9.8, "c": 4.4}, "principal_conductivities_W_per_m_K": [4.3, 6.2, 9.8], "isotopically_pure_conductivity_W_per_m_K": 6.8, "conductivity_in_100_nm_grains_W_per_m_K": 4.8, "conductivity_by_axis_within_one_100_nm_grain_W_per_m_K": {"a": 3.9, "b": 7.3, "c": 3.1}, "frequency_below_which_heat_is_carried_in_100_nm_grains_cm-1": {"50%": 99, "90%": 369}, "percent_of_heat_by_the_lowest_three_branches_in_100_nm_grains": 62, "lattice_thermal_diffusivity_mm2_per_s": 3.0, "isochoric_heat_capacity_MJ_per_m3_K": 2.27, "heat_carriers": {"median_free_path_nm": 24, "median_speed_km_per_s": 3.2, "median_lifetime_ps": 7.2, "percent_of_heat_capacity_that_carries_half_the_heat": 1.4}, "heat_carriers_along_the_best_direction": {"median_speed_km_per_s": 2.7, "median_lifetime_ps": 5.2, "percent_of_heat_capacity_that_carries_half_the_heat": 1.6}, "heat_carriers_along_the_worst_direction": {"median_speed_km_per_s": 1.8, "median_lifetime_ps": 7.4, "percent_of_heat_capacity_that_carries_half_the_heat": 0.71}, "frequency_below_which_heat_is_carried_cm-1": {"50%": 75, "90%": 316}, "percent_of_heat_by_frequency_cm-1": {"0 to 50": 31, "50 to 100": 33, "100 to 150": 11, "150 to 200": 7, "200 to 250": 4, "250 to 300": 2, "300 to 350": 3, "350 to 400": 1, "400 to 450": 1, "450 to 500": 1, "over 500": 5}, "percent_of_heat_by_branch": {"1": 28, "2": 23, "3": 22, "4": 2, "5": 2, "6": 2, "7 to 27": 20}, "modes_that_carry_the_most_heat": [{"branch": 1, "at": "q = (1/5, 0, −1/7)", "equivalent_wavevectors": 2, "frequency_cm-1": 22, "speed_km_per_s": 2.8, "lifetime_ps": 220, "percent_of_heat": 3.4}, {"branch": 1, "at": "q = (0, 1/15, 0)", "equivalent_wavevectors": 2, "frequency_cm-1": 18, "speed_km_per_s": 3.1, "lifetime_ps": 200, "percent_of_heat": 3.0}, {"branch": 3, "at": "q = (1/5, 1/15, −1/7)", "equivalent_wavevectors": 4, "frequency_cm-1": 58, "speed_km_per_s": 5.8, "lifetime_ps": 21, "percent_of_heat": 2.3}, {"branch": 3, "at": "q = (0, 1/15, 0)", "equivalent_wavevectors": 2, "frequency_cm-1": 44, "speed_km_per_s": 7.3, "lifetime_ps": 26, "percent_of_heat": 2.1}, {"branch": 2, "at": "q = (1/5, 0, −1/7)", "equivalent_wavevectors": 2, "frequency_cm-1": 27, "speed_km_per_s": 4.5, "lifetime_ps": 46, "percent_of_heat": 1.8}, {"branch": 3, "at": "q = (1/5, 1/15, 0)", "equivalent_wavevectors": 4, "frequency_cm-1": 64, "speed_km_per_s": 6.6, "lifetime_ps": 10, "percent_of_heat": 1.4}, {"branch": 1, "at": "q = (1/5, 0, 0)", "equivalent_wavevectors": 2, "frequency_cm-1": 21, "speed_km_per_s": 3.2, "lifetime_ps": 67, "percent_of_heat": 1.4}, {"branch": 2, "at": "q = (1/5, 1/15, 0)", "equivalent_wavevectors": 4, "frequency_cm-1": 38, "speed_km_per_s": 3.9, "lifetime_ps": 28, "percent_of_heat": 1.3}], "heat_capacity_weighted_anharmonic_linewidth_percent_of_frequency": 2.2, "cubic_forces_at_classical_thermal_displacements_percent_of_harmonic": 14, "four_phonon_percent_of_heat_carrying_phonons_scattering": 6, "tunnelling_percent_of_conductivity": 5}, "structure": {"cell": {"a": 9.99, "b": 3.816, "c": 7.229, "beta": 115.86}, "sites": [["Ca", "2a", 0, 0, 0], ["Nb", "4i", 0.1799, 0, 0.6305], ["O", "4i", 0.0182, 0, 0.6888], ["O", "4i", 0.2994, 0, 0.432], ["O", "4i", 0.3377, 0, 0.8804]], "relaxed_in": "r²SCAN", "starting_structure": "a calculated one from the Alexandria database"}, "ground_state": {"method": "r²SCAN", "program": "dft", "energy_above_hull_meV_per_atom": 16, "magnetic_order": "none"}, "notes_on_the_results": {"notes": ["The direction of the lowest principal value lies 12° from the normal to a and b.", "The conductivity would be 6% higher without four-phonon scattering, and unchanged in the relaxation-time approximation.", "Our own correction for the longest sound waves, which phono3py's mesh samples poorly, gives 12% of the conductivity.", "Tunnelling isn't calculated again for the mean values without four-phonon scattering, with one isotope of each element and in grains, but is held at 0.36 W/(m K).", "By the fitted force constants, the lowest optical mode at Γ is 146 cm⁻¹, moving the atoms mostly along b, with 92% of its kinetic energy on Nb; and the lowest mode of the waves that double the cell, at q = (0, 0, 1/2), is 63 cm⁻¹, moving the atoms mostly along b, with 77% of its kinetic energy on Nb and 23% on O (11% on O2).", "A separate calculation of its harmonic spectrum, by frozen waves, found no imaginary mode at its own wavevectors.", "The remaining notes are on the crystal's structure and ground state.", "The crystal lies 16 meV per atom above another structure of this formula, a measured one (COD 9000191) in space group Pbcn."]}, "run_times": {"this_property": ["Drawing of randomly displaced supercells: 2 s on 4 vCPUs (AMD EPYC).", "r²SCAN single point, 160 runs: from 8 s (27 atoms, 2×2×2 k-mesh) to 26 s (45 atoms, 2×2×2 k-mesh) on 4 vCPUs (AMD EPYC), summing to 43 min.", "r²SCAN single point, 2 runs (45 atoms, 12 k-points): 12 to 21 s each on 16 vCPUs (AMD EPYC).", "r²SCAN DFPT permittivity and Born charges with their ground state (9 atoms, 72 k-points, further k-points of its own for the field's response): 7 s on 16 vCPUs (AMD EPYC).", "phono3py and FourPhonon, phonon Boltzmann transport with three-phonon scattering and randomly sampled four-phonon processes, after a fit of force constants to given forces (9 atoms, 1,050 three-phonon q-points): 4.0 min on 16 vCPUs (Intel Xeon).", "Together these used 4.1 vCPU-hours."]}}